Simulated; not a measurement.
{"formula": "Mg3P2", "space_group": "Ia-3", "property": "point defect", "of": {"defect": "Mg vacancy"}, "method": {"name": "HSE06 supercell at one k-point, with the atoms held where r²SCAN left them after a search in PBEsol, and corrected for its size", "program": "VASP 6.6.1, with our DFT code for the band gap and the permittivities, and pydefect 0.10.1 for the correction", "known_error": "This sort of defect wasn't checked systematically, but donors' levels deeper than 0.1 eV were 0.3 eV from measured ones on average, and anion vacancies' 0.5 eV; it binds localised holes less deeply than our study in r²SCAN, by up to 2 eV in the widest gaps."}, "notes": ["At a charge of 0 or above, the vacancy's holes can bond the anions around it in many ways. So further starting structures brought those anions together, or moved one towards the empty site. The most promising new structures, if any, were also relaxed in r²SCAN, and count where it finds them clearly lower. A still lower one isn't ruled out.", "The remaining notes are on the crystal's structure and ground state.", "The gap in r²SCAN is typically 20 to 30% too narrow, by our tests."], "caution": "Some of these results are doubtful; see the notes after them.", "structure": {"cell": {"a": 12.011}, "sites": [["Mg", "48e", 0.1038, 0.1362, 0.6299], ["P", "8a", 0, 0, 0], ["P", "24d", 0.2737, 0, 0.25]], "relaxed_in": "r²SCAN", "starting_structure": "a measured one from the Crystallography Open Database"}, "values": {"host_band_gap_eV": 2.24, "stable_charges": [4, 2, -1, -2], "further_charges_may_be_stable": true, "transition_levels": [{"charges": "+4/+2", "above_valence_band_eV": 0.53, "below_conduction_band_eV": 1.71}, {"charges": "+2/-1", "above_valence_band_eV": 0.61, "below_conduction_band_eV": 1.63}, {"charges": "-1/-2", "above_valence_band_eV": 0.82, "below_conduction_band_eV": 1.42}]}, "ground_state": {"method": "r²SCAN", "program": "our DFT code", "energy_above_hull_meV_per_atom": 0, "magnetic_order": "none"}, "notes_on_the_results": {"notes": ["Charges from +4 to −2 were calculated, in a supercell of 80 atoms whose images lie 12.0 Å apart. There, at one mean-value k-point, away from Γ, VASP relaxed 54 defect structures with PBEsol, and then, with r²SCAN, the best at each charge that the defect held. A relaxation stops, often at its first step in the second functional, once it is predicted to gain under 4 meV more in the first or 8 meV in the second, and that gain is counted. One that runs out of steps may have up to 50 meV left. The size correction (after Kumagai and Oba) uses a static permittivity of 11.0.", "VASP then ran HSE06 on eight of the defect's structures and on the perfect cell, with the atoms held. Those are the states that were stable in r²SCAN or might become so, and the hybrid hasn't tested any other charge. The valence-band top is the perfect cell's highest level, moved by r²SCAN's step from its k-point to the true top, and the gap of 2.2 eV is HSE06's by our DFT code.", "As the Fermi level rises through the gap, the defect's charge goes from +4 to +2, then −1, then −2. (+4/+2) lies 0.53 eV above the valence-band top and 1.71 eV below the conduction-band bottom. It takes more than one electron at once, but there the charge +3 lies 0.00 eV higher, so near that a negative U isn't shown. (+2/−1) lies 0.61 eV above the valence-band top and 1.63 eV below the conduction-band bottom. It takes more than one electron at once (negative U), and there the charge +1 lies 0.12 eV higher and 0 lies 0.07 eV higher. (−1/−2) lies 0.82 eV above the valence-band top and 1.42 eV below the conduction-band bottom.", "Counting from the valence-band top, the study from r²SCAN's energies, in the same gap, has (+4/+3) at 0.49 eV; (+3/−1) unsettled at 0.52 eV; (−1/−2) at 1.06 eV. That study's energy at a charge of −1 isn't plain r²SCAN's, whose self-interaction tends to spread a carrier. The trapped hole's energy is taken from its orbital, as calculated in the same structure without that carrier.", "At a charge of −2, its 4 nearest P (at first 2.53 to 2.63 Å away) move about 0.1 Å outwards. At a charge of −1, with one unpaired electron and 61% of the atoms' spin on one P, its 4 nearest P (at first 2.53 to 2.63 Å away) move about 0.1 Å outwards. At a charge of +2, one P atom nearby moves 2.0 Å towards the site, and then has 2 P at 2.30 Å. At a charge of +4, one P atom nearby moves 2.5 Å, into the empty site, and then has 3 P at 2.24 to 2.30 Å.", "With self-interaction taken out, the study in r²SCAN traps a hole 1.06 eV from the valence-band top, at a charge of −1. Methods can differ by half an eV or more on such a carrier, even on one structure.", "At a charge of +4 it has in effect become P on Mg's site beside a vacancy of P. No barrier to that change was calculated, so a plain vacancy may persist, with other levels. Only the nearest neighbours are listed, so longer bonds may be left out."]}, "run_times": {"this_property": ["Our DFT code, r²SCAN single point (40 atoms, 3×3×3 k-mesh): 14 s on 4 vCPUs (AMD EPYC).", "Our DFT code, HSE06 single point (40 atoms, 3×3×3 k-mesh): 93 s on 32 vCPUs (AMD EPYC).", "Our DFT code, r²SCAN single point with band energies (40 atoms, 3×3×3 k-mesh, bands at 4 k-points): 8 s on 16 vCPUs (AMD EPYC).", "Our DFT code, r²SCAN DFPT Γ-point phonons, permittivity and Born charges with their ground state (40 atoms, 3×3×3 k-mesh, further k-points of its own for the field's response): 2.4 min on 16 vCPUs (AMD EPYC).", "pydefect, finite-size charge corrections, 64 runs: 2 to 7 s each on 4 vCPUs, summing to 3.0 min.", "Its runs, timed or not, include those on the perfect crystal, and the semilocal search for the defect's structures."]}}